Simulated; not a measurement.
{"formula": "Au3GeBi", "space_group": "Imma", "property": "Bader charges", "method": {"name": "r²SCAN, with Bader's analysis of the density", "program": "our DFT code", "known_error": "In our tests on over 100 crystals, our DFT code's and VASP's mean charges of an element differed by 0.01 e in the median, and by about 0.3 e at most, in perchlorates, where our DFT code's match a calculation with all the electrons."}, "notes": ["Sites are numbered by element in the order of the structure's list, and are given only where an element's atoms differ by 0.05 e or more.", "A Bader charge is not an oxidation state: in a salt it's usually smaller, and in an alloy it also counts how the atoms share the space.", "Our own script averages the atoms' charges, and gives any maximum of the density on a bond between two like atoms of a non-metal or metalloid to those atoms.", "Electrons between the atoms, as in an electride, count as an atom's unless the density has a maximum there.", "The values leave out spin–orbit coupling."], "values": {"mean_charges_e": {"Au": -0.38, "Ge": 0.53, "Bi": 0.6}, "charges_of_unlike_sites_e": {"Au1": -0.6, "Au2": -0.29, "Au3": -0.25}, "mean_basin_volumes_Å3": {"Au": 22.0, "Ge": 16.6, "Bi": 26.4}}, "structure": {"cell": {"a": 4.282, "b": 4.386, "c": 23.242}, "sites": [["Au", "4e", 0, 0.25, 0.0403], ["Au", "4e", 0, 0.25, 0.2925], ["Au", "4e", 0, 0.25, 0.7961], ["Ge", "4e", 0, 0.25, 0.1477], ["Bi", "4e", 0, 0.25, 0.5559]], "relaxed_in": "r²SCAN", "starting_structure": "a calculated one from the Alexandria database"}, "ground_state": {"method": "r²SCAN", "program": "our DFT code", "energy_above_hull_meV_per_atom": 77, "magnetic_order": "none"}, "run_times": {"this_property": ["Our DFT code, r²SCAN single point with Bader charges (10 atoms, 480 k-points): 46 s on 4 vCPUs (Intel Xeon)."]}}